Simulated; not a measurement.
{"formula": "Na7Al3O8", "space_group": "P-1", "property": "orbital make-up of the electronic states", "method": {"name": "r²SCAN, with Löwdin's projections of the states", "program": "our DFT code", "known_error": "In our tests on 61 crystals, our DFT code and VASP agreed within 0.05 eV on a centre and 1 point on a share nine times in ten, but another choice of orbitals often changes a share by 10 to 60% of itself, and typically moves a centre by 0.1 eV, or by 0.3 for an early metal's d and 0.7 for a metal's p."}, "notes": ["Our DFT code projects the states on free atoms' orbitals, made orthogonal by Löwdin's method, and our own script averages over energy, so counts and shares are approximate.", "A shell's centre is the mean energy of the middle 80% of its filled states, over all its element's atoms, and its marks are the means around their 10% and 90% points. Its count includes its share of the bonds, so a formally empty shell has one too.", "What a shell has below the lowest energy that is counted, as in the 2s bands of N, O and F, is left out, so its count can be short.", "Energies are from the valence-band top, and states are counted down to −12 eV. A shell may have gaps between its marks, so its centre is a mean and needn't be a level. Weight in a distant band can pull a mark far out, and the centre too.", "The shares of the highest filled and the lowest empty state are means over any states that are degenerate with them. Those within 0.3 eV can differ, since a flatter band nearby can outweigh that state.", "The remaining notes are on the crystal's structure and ground state.", "The gap in r²SCAN is typically 20 to 30% too narrow, by our tests."], "caution": "Some of these results are doubtful; see the notes after them.", "structure": {"cell": {"a": 5.837, "b": 7.928, "c": 11.265, "alpha": 69.42, "beta": 89.61, "gamma": 70.98}, "sites": [["Na", "2i", 0.0268, 0.209, 0.2285], ["Na", "2i", 0.0507, 0.1925, 0.7387], ["Na", "2i", 0.1264, 0.5879, 0.0564], ["Na", "2i", 0.16, 0.5978, 0.5498], ["Na", "2i", 0.2243, 0.0187, 0.0507], ["Na", "2i", 0.2436, 0.9898, 0.5561], ["Na", "2i", 0.3504, 0.4002, 0.8318], ["Al", "2i", 0.3337, 0.404, 0.3418], ["Al", "2i", 0.4324, 0.8004, 0.3633], ["Al", "2i", 0.4576, 0.8247, 0.8551], ["O", "2i", 0.0345, 0.4901, 0.2694], ["O", "2i", 0.14, 0.9072, 0.3947], ["O", "2i", 0.1774, 0.8671, 0.9179], ["O", "2i", 0.279, 0.3011, 0.0353], ["O", "2i", 0.3433, 0.2652, 0.5063], ["O", "2i", 0.4321, 0.5939, 0.3374], ["O", "2i", 0.4496, 0.7181, 0.7389], ["O", "2i", 0.477, 0.0596, 0.7749]], "relaxed_in": "r²SCAN", "starting_structure": "a measured one from the Crystallography Open Database"}, "values": {"filled_shells": {"Al 3p": {"electrons_per_atom": 0.8, "centre_eV": -2.75, "lower_mark_eV": -4.1, "upper_mark_eV": -1.1}, "O 2p": {"electrons_per_atom": 5.3, "centre_eV": -1.59, "lower_mark_eV": -3.8, "upper_mark_eV": -0.3}}, "shares_within_0.3_eV_of_the_valence_band_top_percent": {"O 2p": 97, "Al 3p": 1, "the rest": 3}, "shares_within_0.3_eV_of_the_conduction_band_bottom_percent": {"O 2p": 3, "Al 3p": 1, "the rest": 96}, "shares_of_the_highest_filled_state_percent": {"O 2p": 97, "the rest": 2}, "shares_of_the_lowest_empty_state_percent": {"the rest": 99}}, "ground_state": {"method": "r²SCAN", "program": "our DFT code", "energy_above_hull_meV_per_atom": 0, "magnetic_order": "none"}, "notes_on_the_results": {"notes": ["The rest of the states lies in shells that aren't named, such as most elements' outer s, or in no orbital, as between the atoms. At the conduction-band bottom it is so large that the named shells are a poor description. Most metals' empty p shells aren't projected on, so their neighbours' counts and shares take in part of that weight."]}, "run_times": {"this_property": ["Our DFT code, r²SCAN single point with density of states (36 atoms, 60 k-points, 480-point k-mesh for the density of states): 92 s on 16 vCPUs (AMD EPYC)."]}}